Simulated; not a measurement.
{"what": "Modifying a surface, as before an etch: added HF, on a rearranged form of amorphous Si₃N₄ with NH₂ and NH", "coverage": "8 HF molecules in the cell, which is 6.9 per nm²", "series": "The coverage changes, through 1, 2, 4, 6 and 8 in the cell.", "method": "Plane-wave PAW DFT in our DFT code, with a smooth cutoff centred on 570 eV, a Γ-centred 2×2 mesh, a dipole correction, and Gaussian smearing of 0.02 eV, extrapolated to zero. Slabs and gases were relaxed in r²SCAN+rVV10. RPBE, rev-vdW-DF2 and HSE06 are single points on the r²SCAN+rVV10 structures and lattice, and of those only rev-vdW-DF2 has dispersion. The cell keeps the untreated lattice, so a modified layer can be strained. Energies have no zero-point, thermal or spin–orbit terms, and none is a barrier. Each slab's energy had a search for lower electronic states, spin-polarised ones included (a lighter one in HSE06). Each gas is the lowest of a few shapes, in each functional's own lowest spin, which needn't be the measured ground state.", "starting_surface": "H₂₈N₄₆Si₃₁, over 116.4 Å². The slab was cut from a glass that learned NEP potentials quenched from the melt, and that r²SCAN+rVV10 relaxed to zero stress. Its lower part is held, and the cut bonds there are capped with H. The learned PET-MAD-S 1.6 annealed both the glass and the slab's top, and r²SCAN+rVV10 then chose among several forms. This is one patch of 1.2 nm² of one glass, whose sites differ from each other and from other patches'. Its top has tetrahedra that share an edge, which may be unusually reactive. All that, and any count in its name, describes the surface as it was first made. A further search with nothing added, on learned potentials and then in DFT, found a rearranged form, which is the start here. Its energy against the first, in eV a cell, is -2.94 in r²SCAN+rVV10, -3.68 in RPBE and -2.88 in rev-vdW-DF2. Back bonds broken: 8 Si–N. New ones: 6 Si–N. It has 4 more NH and 2 fewer NH₂. Pairs of tetrahedra that share an edge, which may be unusually reactive: 7, against 5 at first. Atoms other than H, N, O, S and halogens that lie over 1.2 Å from the first places that they best match: 5 Si (up to 2.5 Å; 2 lifted, by up to 2.4). Its top, from which heights count, lies 0.6 Å above the first form's. A real surface needn't have this form.", "search": "Basin hopping with short anneals, on the learned potentials PET-MAD-XS and PET-MAD-S (1.6), which have no spin, tried 10,332 structures, with the added atoms on the surface, in its bonds and beneath it. From the lowest, 200 more were tried on another learned potential. The lowest from a search that began on the surface as it was first made was a start and a candidate too. The lowest structures at a neighbouring coverage (after a further search) and with other added elements were also tried here, first on a learned potential. The surface's own atoms could move, but none was added or lost. A structure didn't count if a molecule had come off (but for a hydride that hydrogen bonds hold), if two like added atoms had bonded, if one lay among the held atoms, or if it stood over 6 Å above the starting top. DFT calculated 21 of them and relaxed 14, with PET-MAD-S choosing the optimiser's steps. The lowest in this cell needn't be the real surface's form, nor one that it can reach.", "known_errors": "This surface's values haven't been checked against measurements. On elemental metals, r²SCAN+rVV10 overbound 14 measured adatoms by a mean 12% of their bonds (0.41 eV), and RPBE erred by 5%. Against nine measured enthalpies of reactions among main-group gases, the bare electronic energies were off by a mean 2% (0.16 eV) in r²SCAN+rVV10, 8% in RPBE, 5% in rev-vdW-DF2 and 2% in HSE06. Against four of tungsten's fluorides, which also lack spin–orbit coupling, r²SCAN+rVV10 overbound by a mean 7% (0.9 eV). Removal energies haven't been checked against measurements, and aren't etch rates. They can jump by several eV between coverages, with how well the hole heals. Of about 1,600 whose remaining atoms another calculation also reached, a fifth were over 10% lower with the rest in its lowest known form. RPBE's removal energies can be far below the others'. In one test each on Si, TiN and HfO₂, relaxing the slabs in RPBE at its own volume raised them by 1, 5 and 19% (up to 0.65 eV), which closed under a fifth of that difference. A second search, twice as hard and from another seed, ended over 0.05 eV a cell above or below the first in 3 of 78 plain overlayers, and in 33 of 76 rebuilt layers. Those 33 differed by a median 3% of the mean reaction energy (0.04 eV), and four by over 10%. On the same structures and one k-point, VASP differed from our DFT code by a mean 0.7% in both 173 reaction energies (0.01 eV) and 100 removal energies (0.03 eV). Lower structures can still have been missed. A rebuilt layer's shift of levels depends on the structure that its search ended in, which all the methods share. In 76 such layers a second search moved it by a mean 22% (0.24 eV) in r²SCAN+rVV10, and by up to 2 eV, with a change of sign. It moved 78 plain overlayers' shifts by a mean 4%, and seven of those by 0.05 to 0.5 eV.", "lowest_structure_in_r²SCAN+rVV10": "Back bonds broken in the cell: 8 (6 of them to the starting surface's bridging OH, NHₓ or F). Added atoms that lie beneath a neighbour, other than H on N, O or a halogen: 1. Atoms other than H, N, O, S and halogens that lie over 1.2 Å from the starting places that they best match: 1 Si (up to 2.6 Å). Still whole: 0 of the 8 HF. New bonds among the surface's own atoms: 2 Si–N. New bonds to the starting surface's terminal groups aren't counted, though those can take part. Formed, and still on the surface: 2 NH₃ and 1 NH₄⁺.", "reaction_energies_eV (negative is downhill)": [{"reaction": "HF(g) → HF(surface, split or whole)", "mean_from_the_starting_surface": {"r²SCAN+rVV10": -1.68, "RPBE": -1.15, "rev-vdW-DF2": -1.5, "HSE06": -1.43}, "methods_on_its_sign": "they agree", "mean_from_6_to_8_in_the_cell": {"r²SCAN+rVV10": -1.33, "RPBE": -0.86, "rev-vdW-DF2": -1.18, "HSE06": -1.09}}], "taking_off_an_atom": {"about": "The energy to take one atom of the surface into the gas, alone or with ligands from within 5 Å. PET-MAD-S ranked up to 12 unlike atoms that have enough within that reach, mostly with only their own and the nearest others, and DFT relaxed what the easiest of those left behind. That had no further search, so each value is an upper bound on its reaction's energy in this cell. A lone atom was taken from a modified site. Bonds and moves are net changes, since a like atom can drop into the hole. Only these products were tried.", "from_this_surface": [{"leaves_as": "SiF₄(g)", "its_unpaired_electrons_in_r²SCAN+rVV10": 0, "energy_eV": {"r²SCAN+rVV10": 4.28, "RPBE": 2.31, "rev-vdW-DF2": 3.85, "HSE06": 3.5}, "methods_on_the_sign": "they agree", "bonds_cut": {"Si–N": 2, "Si–F": 1}, "its_ligands": "It had 3 of its 4 ligands, and took 1 from other atoms.", "atoms_tried": 4, "largest_move_of_the_rest_Å": 3.08, "with_the_rest_in_its_lowest_known_form": {"about": "Another calculation reached a lower structure of the remaining atoms, by taking SiF₄ off the surface with added HF (8 in the cell), in another structure of that surface. Getting there from this one may take several hops, which weren't calculated.", "energy_eV": {"r²SCAN+rVV10": 2.02, "RPBE": 0.59, "rev-vdW-DF2": 1.73, "HSE06": 1.36}}}, {"leaves_as": "NH₃(g)", "its_unpaired_electrons_in_r²SCAN+rVV10": 0, "energy_eV": {"r²SCAN+rVV10": 0.61, "RPBE": 0.15, "rev-vdW-DF2": 0.58, "HSE06": 0.34}, "methods_on_the_sign": "they agree", "its_ligands": "It had 3 of its 3 ligands already.", "atoms_tried": 8, "largest_move_of_the_rest_Å": 0.43}]}, "the_modified_layer": {"about": "All in r²SCAN+rVV10, as means over each group. For the surface's own atoms, two numbers are the values before and after the modification. Bonds are judged by distance. A back bond joins two of the starting surface's atoms, other than H and terminal groups, and counts as broken once it's 25% longer or another atom has gone into it. ICOHP (more negative for a stronger covalent bond, and not a bond energy) and the bond order ICOBI come from our DFT code's own, still provisional projection, and compare only between bonds of the same elements. Bader's charges are left out where their basins are in doubt. Löwdin's depend on the projection, and show only trends.", "added_atoms": [{"atoms": "7 F, bonded to 1 Si", "height_over_those_Å": 1.03, "Bader_charge_e": -0.88, "Löwdin_charge_e": -0.5, "F–Si": {"length_Å": 1.615, "range_Å": [1.59, 1.7], "ICOHP_eV": -8.39, "ICOBI": 0.61}}, {"atoms": "1 F, bonded to 1 Si, with at least one of those over 0.6 Å above it", "height_over_those_Å": -0.74, "Bader_charge_e": -0.88, "Löwdin_charge_e": -0.55, "F–Si": {"length_Å": 1.724, "ICOHP_eV": -6.63, "ICOBI": 0.46}}, {"atoms": "8 H, bonded to 1 N", "height_over_those_Å": 0.21, "Bader_charge_e": 0.41, "Löwdin_charge_e": 0.32, "H–N": {"length_Å": 1.021, "ICOHP_eV": -8.92, "ICOBI": 0.85}}], "lowest_and_highest_added_atom_over_the_starting_top_Å": [-5.06, 1.3], "mean_distance_to_the_nearest_like_added_atom_Å": {"H": 2.65, "F": 2.53}, "the_surface's_atoms": [{"atoms": "4 N, bonded to 1 H of the added atoms", "rise_Å": 0.29, "Bader_charge_e": [-2.08, -1.68], "change_of_Löwdin_charge_e": 0.08, "back_bonds_an_atom": {"before": 2.0, "kept": 1.2, "broken": 0.8}, "kept_back_bonds": {"to": "Si", "length_Å": [1.758, 1.719], "ICOHP_eV": [-7.79, -8.38], "ICOBI": [0.788, 0.817]}}, {"atoms": "2 N, bonded to 2 H of the added atoms", "rise_Å": 0.3, "Bader_charge_e": [-1.96, -1.13], "change_of_Löwdin_charge_e": 0.29, "back_bonds_an_atom": {"before": 2.0, "kept": 0.0, "broken": 2.0}}, {"atoms": "3 Si, bonded to 1 F of the added atoms", "rise_Å": 0.13, "Bader_charge_e": [3.18, 3.26], "change_of_Löwdin_charge_e": 0.16, "back_bonds_an_atom": {"before": 4.0, "kept": 2.7, "broken": 1.3, "new": {"N": 0.3}}, "kept_back_bonds": {"to": "N", "length_Å": [1.746, 1.71], "ICOHP_eV": [-7.97, -8.5], "ICOBI": [0.797, 0.815]}}, {"atoms": "1 Si, bonded to 2 F of the added atoms", "rise_Å": -0.05, "Bader_charge_e": [3.21, 3.31], "change_of_Löwdin_charge_e": 0.28, "back_bonds_an_atom": {"before": 3.0, "kept": 2.0, "broken": 1.0}, "kept_back_bonds": {"to": "N", "length_Å": [1.73, 1.694], "ICOHP_eV": [-8.04, -8.77], "ICOBI": [0.773, 0.836]}}, {"atoms": "1 Si, bonded to 3 F of the added atoms", "rise_Å": 1.06, "Bader_charge_e": [3.19, 3.33], "change_of_Löwdin_charge_e": 0.27, "back_bonds_an_atom": {"before": 3.0, "kept": 0.0, "broken": 3.0, "new": {"N": 1.0}}}], "broken_back_bonds_in_the_cell": 8, "held_by_hydrogen_bonds_alone": {"NH₃": 2, "NH₄⁺": 1}}, "levels_eV": {"about": "The edges are the highest filled and lowest empty levels on the mesh, from the vacuum over the top face. The whole slab's are often states of its untreated back, so the upper half's take only levels with a third or more of their weight above about the starting slab's middle, and can jump by 1 eV or more as a level crosses that share. They are a thin slab's, which may be surface states, and aren't the bulk's ionisation energy or electron affinity.", "edges": {"r²SCAN+rVV10": {"before": {"whole_slab": [-4.54, -0.8], "upper_half": [-4.82, -0.8]}, "after": {"whole_slab": [-5.34, -0.87], "upper_half": [-5.62, -0.87]}}, "HSE06": {"before": {"whole_slab": [-5.15, -0.81], "upper_half": [-5.43, -0.81]}, "after": {"whole_slab": [-6.01, -0.86], "upper_half": [-6.3, -0.86]}}}, "rise_of_the_vacuum_level_over_the_held_atoms'_potential": {"r²SCAN+rVV10": 0.67, "RPBE": 0.65, "rev-vdW-DF2": 0.64, "HSE06": 0.72}}, "other_structures": {"others_that_r²SCAN+rVV10_relaxed_to_within_0.01_to_0.2_eV_a_cell": 1, "some_with_other_sites_or_bonds (which needn't be the next lowest)": [{"r²SCAN+rVV10_energy_above_this_one_eV_a_cell": 3.98, "added_atoms": "7 H bonded to 1 N; 6 F bonded to 1 Si; 1 F bonded to 1 H; 1 F held by hydrogen bonds alone; 1 H bonded to 1 F. Broken bonds of the surface's own: 0."}]}, "structure": {"about": "Relaxed in r²SCAN+rVV10, in Cartesian Å, and without its 25 deepest atoms.", "cell": [[10.728, 0.0, 0.0], [0.593, 10.854, 0.0], [0.0, 0.0, 29.0]], "added": ["H 5.60 7.39 13.42", "F 3.82 10.09 12.07", "F 2.81 1.55 11.76", "H 5.32 4.10 11.48", "F 7.56 9.43 11.01", "H 2.65 6.49 10.95", "F 9.75 10.58 10.72", "F 5.10 0.24 10.66", "F 0.84 1.16 10.54", "H 0.80 5.42 10.42", "H 4.43 3.45 10.29", "F 0.63 8.13 10.19", "H 3.23 7.76 10.10", "F 7.03 7.04 9.83", "H 2.07 2.18 9.35", "H 9.24 9.65 7.06"], "others": ["H 1.73 9.78 13.05", "H 5.37 8.75 12.55", "N 5.50 7.75 12.48", "N 1.47 10.20 12.18", "H 11.22 10.44 12.13", "H 6.39 7.60 12.01", "H 4.00 7.42 11.60", "H 2.44 8.09 11.50", "Si 2.06 0.19 11.28", "H 5.28 2.49 11.25", "N 3.09 7.43 11.07", "H 1.81 4.21 10.88", "N 5.33 3.38 10.76", "H 9.06 3.00 10.59", "H 7.44 3.26 10.25", "N 1.68 4.96 10.21", "Si 8.52 10.00 9.88", "N 8.37 3.08 9.86", "H 5.85 8.61 9.74", "N 3.26 10.56 9.66", "Si 4.93 10.66 9.34", "H 8.66 5.05 9.04", "H 10.56 1.39 9.00", "N 9.06 8.64 8.98", "N 7.38 0.43 8.97", "N 5.54 9.07 8.89", "Si 10.76 8.47 8.73", "N 2.53 2.82 8.71", "Si 8.36 1.87 8.65", "Si 8.02 7.30 8.59", "Si 1.75 4.35 8.56", "N 8.87 5.87 8.47", "Si 2.52 9.81 8.32", "H 5.34 3.78 8.29", "N 0.83 9.90 8.21", "N 9.95 1.50 8.19", "N 4.73 0.99 8.15", "N 3.09 8.13 8.13", "H 10.44 3.41 7.86", "N 10.96 4.28 7.82", "N 0.47 7.15 7.74", "Si 4.79 7.98 7.71", "Si 6.36 0.82 7.62", "Si 3.73 2.30 7.59", "N 2.55 5.46 7.47", "N 4.77 3.64 7.47", "Si 10.21 5.75 7.42", "N 7.38 2.20 7.29", "N 5.14 6.31 7.28", "Si 2.08 7.11 7.14", "N 7.25 7.60 7.11", "Si 10.35 0.27 7.03", "Si 4.08 5.06 6.85", "N 3.01 10.46 6.84", "N 9.74 10.17 6.34", "N 7.05 10.63 6.28", "Si 6.52 6.24 6.22", "N 5.04 8.76 6.17", "Si 6.74 8.96 6.12", "N 3.00 2.20 6.00", "N 7.30 4.74 5.92", "Si 7.45 3.03 5.81", "N 9.83 5.96 5.78", "Si 3.48 9.26 5.65", "Si 2.10 0.76 5.63", "N 0.40 1.12 5.63", "N 2.37 7.85 5.54", "N 3.94 4.81 5.14", "N 9.09 3.27 4.99", "Si 8.70 4.95 4.91", "N 7.90 8.59 4.90", "N 6.38 2.14 4.84", "Si 9.29 9.66 4.78", "Si 2.89 3.43 4.77", "Si 6.70 0.46 4.71", "N 6.18 6.62 4.52", "Si 10.62 2.41 4.50", "N 3.26 10.44 4.43", "Si 10.28 6.88 4.40", "N 1.19 3.55 4.28"]}, "run_times": ["r²SCAN+rVV10 relaxation of the starting surface in our DFT code, with other functionals' single points, 2 runs (105 atoms): 274 to 1,083 s each on 16 vCPUs (AMD EPYC).", "r²SCAN+rVV10 relaxations of a gas in our DFT code, with other functionals' single points, 3 runs (2 to 5 atoms): 56 to 1,851 s each on 8 vCPUs (AMD EPYC).", "r²SCAN+rVV10 relaxations with the treatment undone, in our DFT code (105 atoms): 193 s on 16 vCPUs (AMD EPYC 9755).", "HSE06 single points in our DFT code, from r²SCAN+rVV10's states, 2 runs (105 to 121 atoms): 25 to 63 s each on one H100.", "basin hopping on the learned potentials PET-MAD-XS and PET-MAD-S (1.6), 6 runs (121 atoms): 3,132 to 7,814 s each on 16 vCPUs (AMD EPYC, Intel Xeon).", "random changes to structures, with no calculation: 6 s on 4 vCPUs (AMD EPYC).", "relaxations with a learned potential, and not DFT, 8 runs (121 atoms): 1 to 17 s each on one shared H100.", "r²SCAN+rVV10 relaxations of a coverage's candidates in our DFT code, with other functionals' single points (121 atoms): 2,360 s on 16 vCPUs (Intel Xeon 6975P-C).", "r²SCAN+rVV10 relaxations of the surfaces that products leave behind, in our DFT code, with other functionals' single points (116 atoms): 1,795 s on 16 vCPUs (AMD EPYC 9755)."]}